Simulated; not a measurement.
{"formula": "MgMn2Te4", "space_group": "Fd-3m", "property": "electric field gradients and quadrupole couplings", "method": {"name": "r²SCAN+rVV10", "program": "dft", "known_error": "In our tests on 74 crystals, none a known magnet or with a U, 83 quadrupole couplings lay typically 10% from the measured ones, but small ones can be far off, and in four salts with nearly degenerate d orbitals Fe's Mössbauer splittings were mostly 1.6 to 3 times too large."}, "notes": ["The gradients are for atoms at rest. Vzz is the tensor's principal value of largest size. A coupling is the size of eQVzz/h, for the isotope's tabulated quadrupole moment Q (Stone, IAEA, INDC(NDS)-0833, 2021).", "Spin–orbit coupling is left out, which can move the gradients at and beside Te. In our tests it moved some heavy elements' by next to nothing, and Bi's in Bi₂Se₃ by over half.", "The gradients are those of the magnetic state, whose order, uneven filling of the orbitals or slight distortion can give a site a gradient or an asymmetry that the structure's symmetry forbids. Where it makes a site's atoms differ, the largest is given. An NQR line leaves out the hyperfine field of that order, which would split it.", "The remaining notes are on the crystal's structure and ground state.", "r²SCAN+rVV10 can give a metal moments that are too large, or that the real one lacks, and can choose the wrong order."], "caution": "Some of these results are doubtful; see the notes after them.", "values": {"sites": {"Mg": {"Vzz_1e21_V_per_m2": 0.0}, "Mn": {"Vzz_1e21_V_per_m2": -0.27, "asymmetry": 0.0, "Vzz_axis": "along ⟨111⟩", "isotope": "55Mn", "quadrupole_coupling_size_MHz": 2.14, "highest_NQR_line_MHz": 0.641}, "Te": {"Vzz_1e21_V_per_m2": -7.85, "asymmetry": 0.0}}}, "structure": {"origin_choice": 2, "cell": {"a": 11.702}, "sites": [["Mg", "8a", 0.125, 0.125, 0.125], ["Mn", "16d", 0.5, 0.5, 0.5], ["Te", "32e", 0.2607, 0.2607, 0.2607]], "relaxed_in": "r²SCAN+rVV10", "starting_structure": "a calculated one from the Open Quantum Materials Database"}, "ground_state": {"method": "r²SCAN+rVV10", "program": "dft", "energy_above_hull_meV_per_atom": 67, "magnetic_order": "ferromagnetic"}, "notes_on_the_results": {"notes": ["At Mn, a coarser mesh of k-points changes the gradient by 10%.", "Among the atoms of Mn, Vzz lies along 4 different directions.", "By Löwdin's projections, Mn's d orbitals hold 5.39 electrons, and dxy + dx²−y² − (dxz + dyz)/2 − dz² is 0.00, with z along the axis of Vzz. These counts move charge from anions to cations, so they compare only between sites with like neighbours, and to about 0.03 electron. A positive imbalance makes Vzz more positive, but uneven p orbitals, which aren't counted, often outweigh it.", "At Te, a coarser mesh of k-points may change the gradient by up to a quarter, or by 0.04 × 10²¹ V/m² where it is small.", "The remaining notes are on the crystal's structure and ground state.", "The Mn ions lie on a symmetry axis and, by a rough count from the net moment, may have their d level partly filled, and no run started from a Jahn–Teller distortion that alternates from ion to ion. So r²SCAN+rVV10 could have missed a gap that needs such a distortion, or an order of the orbitals or charges."]}, "run_times": {"this_property": ["r²SCAN+rVV10 single point with electric field gradients, 2 runs (14 atoms, spin-polarised): 22 s (6×6×6 k-mesh) and 32 s (8×8×8 k-mesh) on 16 vCPUs (AMD EPYC).", "r²SCAN+rVV10 single point (14 atoms, 6×6×6 k-mesh, spin-polarised): 39 s on 16 vCPUs (AMD EPYC).", "Together these used 25 vCPU-minutes."]}}